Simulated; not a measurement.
{"series": "Adatoms on Ta(110) with Bi in a quarter of its top layer", "what_changes": "the adatom", "about": "These values are gathered from the members' own records, and the series may have further members that aren't given here. A pair of members is compared in the methods that have both. The methods disagree on it if two put it in opposite orders, each by more than any stated margin, and it's otherwise too close to tell if one is within that margin. Signs are counted likewise. A percentage is null where the mean size is within the margin. Agreement between methods doesn't show that they're right.", "quantities": [{"quantity": "adsorption energy, in eV", "methods_and_checks": ["Plane-wave PAW in the DFT code. Sites and paths were searched on a learned potential that was corrected to each member's first method, and were converged in every semilocal one, while any hybrid's values are single points. An adsorption energy is from the clean slab and the free atom, and is negative where the atom binds. Against 26 measured adsorption energies of metal atoms, nearly all on metals, r²SCAN+rVV10's median error is 26% (0.53 eV; always guessing the measured median gives 15%), and it binds too strongly in 21. That misses our mark of 10%."], "members": [{"member": "Co", "note": "Its own record lists a doubt, and the adatom is only metastable on the surface. A rearranged structure has an adsorption energy of -5.61 eV in r²SCAN+rVV10. In r²SCAN+rVV10, PBEsol and RPBE its slab has a lower, reconstructed top layer, from which any adsorption energy counts.", "r²SCAN+rVV10": -3.943, "PBEsol": -5.081, "RPBE": -3.781}, {"member": "Cu", "note": "Its own record lists a doubt, and the adatom is only metastable on the surface. A rearranged structure has an adsorption energy of -4.42 eV in r²SCAN+rVV10. In r²SCAN+rVV10, PBEsol and RPBE its slab has a lower, reconstructed top layer, from which any adsorption energy counts.", "r²SCAN+rVV10": -3.542, "PBEsol": -3.597, "RPBE": -2.765}, {"member": "Mo", "note": "Its own record lists a doubt, and the adatom is only metastable on the surface. A rearranged structure has an adsorption energy of -6.74 eV in r²SCAN+rVV10. In r²SCAN+rVV10, PBEsol and RPBE its slab has a lower, reconstructed top layer, from which any adsorption energy counts.", "r²SCAN+rVV10": -3.966, "PBEsol": -5.052, "RPBE": -3.808}, {"member": "Ru", "note": "Its own record lists a doubt, and the adatom is only metastable on the surface. A rearranged structure has an adsorption energy of -8.05 eV in r²SCAN+rVV10. In r²SCAN+rVV10, PBEsol and RPBE its slab has a lower, reconstructed top layer, from which any adsorption energy counts.", "r²SCAN+rVV10": -6.173, "PBEsol": -7.103, "RPBE": -5.779}, {"member": "W", "note": "Its own record lists a doubt, and the adatom is only metastable on the surface. A rearranged structure has an adsorption energy of -8.75 eV in r²SCAN+rVV10. In r²SCAN+rVV10, PBEsol and RPBE its slab has a lower, reconstructed top layer, from which any adsorption energy counts.", "r²SCAN+rVV10": -5.409, "PBEsol": -6.328, "RPBE": -5.065}], "agreement": {"margin": 0.02, "all methods": {"on_each_member's_sign": {"agree": 5, "disagree": 0}, "on_each_pair's_order": {"agree": 9, "disagree": 1}}, "PBEsol against r²SCAN+rVV10": {"on_each_member's_sign": {"agree": 5, "disagree": 0}, "on_each_pair's_order": {"agree": 9, "disagree": 1}, "mean_difference": -0.826, "mean_absolute_difference_as_percent_of_the_mean_size": 17.9, "mean_absolute_difference_in_changes_between_members_as_percent_of_their_mean_size": 34.7}, "RPBE against r²SCAN+rVV10": {"on_each_member's_sign": {"agree": 5, "disagree": 0}, "on_each_pair's_order": {"agree": 10, "disagree": 0}, "mean_difference": 0.367, "mean_absolute_difference_as_percent_of_the_mean_size": 8.0, "mean_absolute_difference_in_changes_between_members_as_percent_of_their_mean_size": 21.8}}}]}